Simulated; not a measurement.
{"material": "amorphous HfO₂", "defect": "C in place of O", "method": "These results are calculated by density functional theory, in the hybrid HSE06 unless a key names another functional. The film is modelled by 6 periodic cells, with no surface, which were chosen from 12 for a low energy and a wide gap. First the learned potential PET-MAD-S 1.6 quenched them from the melt at about 70 K/ps, with springs to keep hot anions from pairing. r²SCAN then aged each by keeping whichever of over 100 local disturbances lowered it, and r²SCAN+rVV10 relaxed it to zero stress. Plain r²SCAN then relaxed its atoms once more. Each site is a random O atom of a cell. The film only relaxes about the defect, and isn't melted or annealed with it, so an impurity that was there during growth may be bonded otherwise. Our plane-wave PAW DFT code relaxed each charge at fixed volume and spin, first in r²SCAN (500 eV) from distorted starts and from the neighbouring charges' structures, and then in HSE06 (450 eV) from the best of those, at Γ. Spin–orbit coupling and zero-point motion are left out. Charged cells have Kumagai and Oba's correction, and vertical levels that of Gake et al., both in our own code, with the film's dielectric constants from perturbation theory in r²SCAN, at Γ in one to three of its cells.", "known_error": "In our tests, mostly on vacancies, H and main-group guests in oxides and nitrides, a site's thermodynamic level in HSE06 moved by 0.05 eV in VASP at the same structures (root mean square), by 0.2 in a cell four times as large, and by 0.2 with 60% more starts, which moved a mean of six sites by 0.1. Most hardly moved, and a few by 1 eV or more. Those starts moved HSE06's vertical levels by 0.4 eV, and formation energies in both HSE06 and r²SCAN by 0.2, apart from two sites in Si₃N₄. Where we compared them, HSE06's gaps of such cells lay from about 1.5 eV under measured ones (SiO₂ and AlN) to about 1 over (Nb₂O₅), so whether a level near an edge is in a real film's gap isn't settled.", "check_against_measurements": "In HSE06, eleven vertical levels in amorphous oxides were 0.9 eV from measured absorption, photoemission and detrapping energies (root mean square), which misses our bar of 0.6, though an absorption also has the attraction that these leave out. The error in a change was 1.2 eV, against 2.1 for predicting none. HSE06's thermodynamic levels in two silicate glasses failed against redox potentials in melts: under 80% of pairs were in order, and changes were worse than predicting none. A melt compensates each charge and these cells don't, and the errors follow the defect's charge, by about 1 eV for each unit.", "definitions": "A level is the Fermi level at which two relaxed charges are equal in energy, whatever barrier lies between them. A vertical level keeps the atoms of its first charge, and has no attraction between electron and hole. Each method's edges are its own highest filled and lowest empty levels of the same cell with nothing added. They can be tail states, and they and the film's own traps can lie on the miscoordinated atoms that a fast quench leaves. U is the level at which a charge gains an electron less that at which it loses one. It is given only at sites where every carrier is on or beside the defect, so its mean needn't be the difference of the mean levels. A carrier counts as spread if under about half of it lies in a sphere of 15 atoms' volume. So small a cell can't hold a shallow, hydrogen-like state. A state with no unpaired electron is spin-restricted. Each method has its own state of each charge, which is the lowest that it found, except that one with a spread carrier has to be 0.7 eV lower to count, and one with a carrier trapped elsewhere 0.5 eV. Charges that weren't tried can be lower, as the film itself can trap further carriers. A bond is any contact within 0.45 Å of the covalent radii's sum that no third atom bridges at over 80°. Formation energies have the Fermi level at the method's own valence edge, and exchange atoms with graphite and O₂ molecules. They leave out what the glass itself gained, where undoing the defect shows a gain. An atom's spin or share is that in its Voronoi cell.", "charges_tried": ["+2", "+1", "0", "−1", "−2"], "site": "2 of 6", "place_angstrom": [0.42, 2.4, 4.34], "bonds_of_the_O_that_was_there_in_r2scan": "Hf at 2.10, Hf at 2.27, Hf at 2.27, Hf at 2.30 Å", "the_host_cells_atoms_by_number_of_bonds_in_r2scan": {"Hf": {"6": 9, "7": 20, "8": 6, "9": 1}, "O": {"2": 1, "3": 37, "4": 32, "5": 2}}, "structure_before_relaxing_made_from_the_r2scan_host": {"lattice_angstrom": [[10.716, 0.198, -0.135], [0.195, 10.856, 0.181], [-0.131, 0.181, 10.721]], "positions_angstrom": {"Hf1": [1.67, 3.96, 5.41], "Hf2": [6.84, 9.04, 3.73], "Hf3": [1.4, 0.49, 5.13], "Hf4": [10.37, 1.7, 2.47], "Hf5": [6.75, 5.89, 2.44], "Hf6": [5.94, 1.47, 8.75], "Hf7": [9.3, 11.17, 10.78], "Hf8": [10.06, 5.91, 7.61], "Hf9": [9.34, 3.9, 4.69], "Hf10": [2.89, 4.46, 9.14], "Hf11": [5.9, 4.32, 7.35], "Hf12": [5.94, 4.17, 10.67], "Hf13": [2.96, 1.64, 7.52], "Hf14": [10.06, 9.2, 4.92], "Hf15": [5.26, 6.97, 9.06], "Hf16": [3.14, 9.58, 9.57], "Hf17": [7.66, 6.71, 5.67], "Hf18": [6.6, 9.41, 0.5], "Hf19": [2.44, 4.19, 1.81], "Hf20": [4.82, 9.37, 6.46], "Hf21": [9.97, 4.2, 0.06], "Hf22": [1.61, 8.99, 2.24], "Hf23": [10.19, 6.52, 2.88], "Hf24": [7.77, 9.19, 8.01], "Hf25": [6.88, 1.93, 2.2], "Hf26": [0.23, 10.12, 8.13], "Hf27": [4.4, 6.13, 4.87], "Hf28": [4.11, 7.13, 1.28], "Hf29": [2.0, 7.46, 6.84], "Hf30": [1.72, 1.21, 0.14], "Hf31": [8.98, 7.84, 10.76], "Hf32": [9.47, 2.66, 7.6], "Hf33": [4.57, 2.64, 4.63], "Hf34": [1.31, 6.86, 10.36], "Hf35": [4.22, 10.75, 2.73], "Hf36": [7.54, 0.67, 5.51], "O37": [5.91, 6.32, 6.53], "O38": [1.08, 9.46, 6.24], "O39": [8.3, 10.36, 4.19], "O40": [10.89, 7.74, 1.1], "O41": [1.42, 5.94, 8.25], "O42": [3.9, 3.96, 0.49], "O43": [8.36, 4.91, 6.44], "O44": [4.77, 8.72, 10.52], "O45": [1.63, 2.27, 1.87], "O46": [2.92, 12.92, 5.52], "O47": [9.86, 4.17, 8.78], "O48": [5.77, 6.01, 0.48], "O49": [3.08, 4.05, 3.8], "O50": [10.38, 2.18, 0.23], "O51": [2.34, 2.45, 9.4], "O52": [8.77, 2.79, 3.06], "O53": [10.02, 6.48, 9.68], "O54": [5.26, 10.09, 4.49], "O55": [4.22, 5.5, 7.98], "O56": [8.57, 6.46, 1.55], "O57": [6.48, 1.84, 4.32], "O58": [3.57, 8.38, 7.98], "O59": [6.67, 10.97, 7.29], "O60": [7.33, 10.84, 9.79], "O61": [0.13, 5.08, 4.43], "O62": [7.0, 8.8, 5.87], "O63": [8.83, 2.14, 5.75], "O64": [1.35, 4.74, 10.56], "O65": [10.68, 10.97, 4.02], "O66": [6.36, 8.0, 1.96], "O67": [7.37, 2.75, 7.96], "O68": [8.59, 9.35, 1.06], "O69": [3.64, 8.67, 2.54], "O70": [2.53, 3.62, 7.25], "O71": [4.54, 1.8, 2.78], "O72": [8.55, 0.98, 1.52], "O73": [10.65, 4.05, 6.44], "O74": [2.51, 5.83, 5.66], "O75": [3.22, 0.0, 0.67], "O76": [6.55, 5.36, 8.98], "O77": [4.63, 5.95, 2.85], "O78": [8.79, 7.82, 4.11], "O79": [1.26, 8.44, 8.75], "O80": [4.18, 0.38, 8.78], "O81": [0.54, 10.55, 1.32], "O82": [3.32, 10.74, 6.54], "O83": [2.19, -0.24, 3.37], "O84": [8.21, 5.38, 3.88], "O85": [5.37, 4.34, 5.25], "O86": [2.31, 6.24, 1.68], "O87": [6.34, 3.89, 2.11], "O88": [6.27, 7.04, 4.18], "O89": [4.9, 2.24, 6.76], "O90": [5.87, 8.63, 8.04], "O91": [10.81, 4.87, 1.8], "O92": [6.27, 1.91, 0.17], "O93": [0.72, 1.14, 7.0], "O94": [8.09, 4.01, 0.23], "O95": [6.27, 10.57, 2.16], "O96": [10.72, 7.36, 6.23], "O97": [2.37, 8.43, 0.4], "O98": [3.75, 7.97, 5.53], "O99": [9.25, 10.14, 6.7], "O100": [8.51, 7.34, 7.49], "O101": [0.61, 8.02, 3.7], "O102": [9.55, 9.42, 9.36], "O103": [4.92, 3.32, 8.99], "O104": [7.22, 8.08, 9.89], "O105": [3.35, 6.57, 10.04], "O106": [1.63, 10.9, 9.43], "O107": [9.58, 1.03, 8.72], "C108": [0.42, 2.4, 4.34]}}, "gap_in_hse06_ev": 5.43, "gap_in_r2scan_ev": 4.33, "levels": [{"charges": "+2/+1", "above_valence_edge_in_hse06_ev": 2.54, "below_conduction_edge_in_hse06_ev": 2.9, "above_valence_edge_in_r2scan_ev": 1.72}, {"charges": "+1/0", "above_valence_edge_in_hse06_ev": 3.57, "below_conduction_edge_in_hse06_ev": 1.86, "above_valence_edge_in_r2scan_ev": 2.61}, {"charges": "0/−1", "above_valence_edge_in_hse06_ev": 2.47, "below_conduction_edge_in_hse06_ev": 2.97, "above_valence_edge_in_r2scan_ev": 1.7}, {"charges": "−1/−2", "above_valence_edge_in_hse06_ev": 3.45, "below_conduction_edge_in_hse06_ev": 1.98, "above_valence_edge_in_r2scan_ev": 2.68}, {"charges": "+1/−1", "above_valence_edge_in_hse06_ev": 3.02, "below_conduction_edge_in_hse06_ev": 2.41, "above_valence_edge_in_r2scan_ev": 2.16}], "vertical_levels": [{"from_charge": "+2", "to_charge": "+1", "above_valence_edge_in_hse06_ev": 3.72, "below_conduction_edge_in_hse06_ev": 1.71}, {"from_charge": "+1", "to_charge": "+2", "above_valence_edge_in_hse06_ev": 1.35, "below_conduction_edge_in_hse06_ev": 4.08}, {"from_charge": "+1", "to_charge": "0", "above_valence_edge_in_hse06_ev": 4.63, "below_conduction_edge_in_hse06_ev": 0.8}, {"from_charge": "0", "to_charge": "+1", "above_valence_edge_in_hse06_ev": 0.72, "below_conduction_edge_in_hse06_ev": 4.71}, {"from_charge": "0", "to_charge": "−1", "above_valence_edge_in_hse06_ev": 3.6, "below_conduction_edge_in_hse06_ev": 1.83}, {"from_charge": "−1", "to_charge": "0", "above_valence_edge_in_hse06_ev": 1.35, "below_conduction_edge_in_hse06_ev": 4.08}, {"from_charge": "−1", "to_charge": "−2", "above_valence_edge_in_hse06_ev": 4.43, "below_conduction_edge_in_hse06_ev": 1.0}, {"from_charge": "−2", "to_charge": "−1", "above_valence_edge_in_hse06_ev": 2.46, "below_conduction_edge_in_hse06_ev": 2.97}], "u_by_charge_in_hse06_ev": {"+1": 1.04, "0": -1.11, "−1": 0.98}, "states_in_hse06": [{"charge": "+2", "unpaired_electrons": 0, "carriers": "on or beside the defect", "lowest_of_the_charges_tried_at_fermi_levels": "below 2.54 eV", "formation_energy_in_r2scan_ev": 4.46, "correction_included_in_hse06_ev": 0.37, "bonds_of_the_added_C": "O at 1.29, Hf at 2.52, Hf at 2.65 Å", "new_bonds_between_anions": ["O52–C108 at 1.29 Å"], "other_minima": [{"uncorrected_energy_over_this_in_hse06_ev": 0.11, "unpaired_electrons": 2}], "unpaired_electrons_tried_in_either_method": [0, 2], "starts": {"HSE06": 3, "r²SCAN": 16}, "largest_force_ev_per_angstrom": 0.023, "relaxed_positions_of_atoms_that_moved_over_0.15_angstrom": {"Hf3": [1.47, 0.35, 5.17], "Hf4": [10.67, 1.23, 2.35], "Hf7": [9.17, 11.27, 10.79], "Hf9": [9.35, 4.14, 4.93], "Hf25": [6.64, 1.79, 2.1], "O52": [9.94, 2.91, 3.29], "O65": [10.63, 10.89, 4.2], "O72": [8.59, 1.15, 1.71], "O73": [10.66, 4.16, 6.55], "O81": [0.49, 10.41, 1.22], "O83": [1.97, -0.17, 3.17], "O106": [1.7, 10.96, 9.3], "C108": [0.24, 2.47, 4.17]}}, {"charge": "+1", "unpaired_electrons": 1, "carriers": "on or beside the defect", "lowest_of_the_charges_tried_at_fermi_levels": "above 2.54 eV and below 3.02 eV", "formation_energy_in_r2scan_ev": 6.18, "correction_included_in_hse06_ev": 0.08, "bonds_of_the_added_C": "O at 1.41, Hf at 2.22, Hf at 2.36, Hf at 2.47 Å", "new_bonds_between_anions": ["O52–C108 at 1.41 Å"], "atoms_with_most_spin": [{"atom": "C108", "spin": 0.68}, {"atom": "O52", "spin": 0.12, "from_the_added_atom_angstrom": 1.4, "bonds": "C at 1.41, Hf at 2.00, Hf at 2.05 Å"}], "unpaired_electrons_tried_in_either_method": [1, 3], "starts": {"HSE06": 1, "r²SCAN": 15}, "largest_force_ev_per_angstrom": 0.027, "relaxed_positions_of_atoms_that_moved_over_0.15_angstrom": {"Hf4": [10.69, 1.31, 2.37], "Hf9": [9.35, 4.07, 4.9], "Hf25": [6.65, 1.8, 2.1], "O52": [9.89, 2.86, 3.34], "O65": [10.63, 10.86, 4.13], "O72": [8.58, 1.16, 1.68], "O73": [10.64, 4.16, 6.55], "O81": [0.5, 10.43, 1.22], "O83": [1.98, -0.15, 3.17]}}, {"charge": "0", "unpaired_electrons": 2, "carriers": "on or beside the defect", "formation_energy_in_r2scan_ev": 8.79, "bonds_of_the_added_C": "Hf at 2.23, Hf at 2.33, Hf at 2.35, Hf at 2.36 Å", "atoms_with_most_spin": [{"atom": "C108", "spin": 1.44}], "other_minima": [{"uncorrected_energy_over_this_in_hse06_ev": 0.03, "unpaired_electrons": 0}, {"uncorrected_energy_over_this_in_hse06_ev": 0.05, "unpaired_electrons": 0}], "unpaired_electrons_tried_in_either_method": [0, 2], "starts": {"HSE06": 3, "r²SCAN": 13}, "largest_force_ev_per_angstrom": 0.032, "relaxed_positions_of_atoms_that_moved_over_0.15_angstrom": {"Hf4": [10.35, 1.54, 2.42], "Hf32": [9.3, 2.76, 7.64], "O93": [0.85, 1.05, 6.98]}}, {"charge": "−1", "unpaired_electrons": 1, "carriers": "on or beside the defect", "lowest_of_the_charges_tried_at_fermi_levels": "above 3.02 eV and below 3.45 eV", "formation_energy_in_r2scan_ev": 10.49, "correction_included_in_hse06_ev": 0.08, "bonds_of_the_added_C": "Hf at 2.14, Hf at 2.24, Hf at 2.28, Hf at 2.28 Å", "atoms_with_most_spin": [{"atom": "C108", "spin": 0.73}], "unpaired_electrons_tried_in_either_method": [1], "starts": {"HSE06": 1, "r²SCAN": 13}, "largest_force_ev_per_angstrom": 0.029}, {"charge": "−2", "unpaired_electrons": 0, "lowest_of_the_charges_tried_at_fermi_levels": "above 3.45 eV", "formation_energy_in_r2scan_ev": 13.17, "correction_included_in_hse06_ev": 0.33, "bonds_of_the_added_C": "Hf at 2.06, Hf at 2.17, Hf at 2.19, Hf at 2.20 Å", "unpaired_electrons_tried_in_either_method": [0], "starts": {"HSE06": 1, "r²SCAN": 6}, "largest_force_ev_per_angstrom": 0.039, "relaxed_positions_of_atoms_that_moved_over_0.15_angstrom": {"O45": [1.76, 2.29, 1.77], "O52": [8.64, 2.71, 3.06]}}]}